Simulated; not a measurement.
{"defect": "interstitial H", "place": "6.9 Å into the amorphous HfO₂ from interface 2, the lower (001) face of Si under HfO₂", "stack": "HfO₂ on Si(001)", "series": ["interstitial H in a stack of HfO₂ on Si(001), by its depth at interface 2, the lower (001) face of Si under HfO₂"], "model": "The clean cell has 237 atoms and is 10.9 × 10.9 Å in the plane. It repeats 17 Å of Si and 14 Å of amorphous HfO₂, with no vacuum. The cell is a periodic stack of 17 Å of Si(001), at its own r²SCAN lattice in the plane, and 14 Å of amorphous HfO₂, of about 10.0 g/cm³. The channel's two faces have 24 Si–O and 4 Si–H bonds, and 2 Si–Si between their own atoms. The film has just enough oxygen to close every shell. The learned potentials NEP89 and PET-MAD melted the film and cooled it over about 160 ps, with restraints that kept the faces' chosen bonds, the layers and a small dipole, and kept it from crystallising. It was chosen from several such quenches for a clean gap and a weak field in the channel, in r²SCAN. r²SCAN made and undid 24 defects in it, to let it settle, and relaxed its atoms and its period. A real interface has many local structures, and this is only one model.", "method": "Plane-wave PAW DFT in our DFT code, with waves that fade out about a cutoff of 510 eV and end at 561, the one k-point (¼, ¼, ¼) and 0.01 eV of Gaussian smearing. The meta-GGA r²SCAN and the screened hybrid HSE06 each relaxed all the atoms, at a fixed lattice. The learned potential PET-MAD, which knows no charge, relaxed 74 starts near this site and proposed 24 forms. Rough neutral single points, and then the relaxed states' orbitals, suggested which charges could be stable with the Fermi level between about -1.6 and 2.7 eV on HSE06's scale below. No charge past ±4 was tried, nor past ±2 in a cell that differs from the clean one only by an O atom or an added H. r²SCAN relaxed the likeliest forms, and some that were built by rule, with the charge +1, 0 or −1. In each charge that it held, it also relaxed any new form among the lowest two that another learned potential found from those forms and 32 or more distortions. That search had two rounds, whose starts and forms are counted together, repeats included. The second had more and other distortions, and handed up to twice as many forms to r²SCAN. HSE06 relaxed the lowest of them and further starts, with the charge +1 or −1. Each charge's lowest state was then solved again, in every functional, with a free spin and a search for lower electronic states. A charge counts only if it stays at the defect. Its periodic images are removed by this study's own solution of Komsa and Pasquarello's model, with a Gaussian charge and a fitted dipole between layers of calculated permittivity, lined up at the far atoms. As a check, HSE06 relaxed each state again in a cell of twice the area, without that search. A layer's band edges are calculated apart, in the same functional on a k-mesh, and lined up by the potential at its inner atoms. They are the bulk material's, and lack a thin layer's confinement, though a monolayer's are those of the lone sheet. A crystal's have r²SCAN's shift from spin–orbit coupling, which nothing else has, and a glass's lie in the tails of its bands. No energy has vibrations or temperature.", "known_errors": "Against 10 measured levels of dangling bonds at Si and SiC under SiO₂, HSE06 was 0.58 eV off on average (28% of the gap). That failed our check, as it did no better between like cases than predicting no change. On Si its +1/0 levels were on average 0.31 eV too low (28%), and its 0/−1 levels 0.13 eV too high (12%). On SiC those of a C adatom over a second-layer C, which may not be the measured centre, were 2.01 eV too high (62%). Against 46 measured levels of main-group defects in bulk crystals, placed in the middle of such stacks' channels, HSE06 gave a value for 43, and was 0.13 eV off on average (7% of the gap). That missed our marks, but beat predicting no change between like cases. Against 24 measured levels of transition metals placed likewise, HSE06 was 0.18 eV off on average (13% of the gap). That passed our check. Against 9 measured levels in insulators, which are less surely assigned, HSE06 gave a value for 7, and was 0.54 eV off on average (8% of the insulator's calculated gap), mostly too low. That missed our marks, but beat predicting no change between like cases. Against 36 measured valence offsets at insulators, HSE06 was 0.73 eV off on average (36% of their size), mostly too low. That missed our marks, but beat predicting no change between like cases. HSE06's isotropic hyperfine couplings were a median of 22% from 9 measured ones. That missed our marks, but beat predicting no change between like cases. This stack's HSE06 barrier for holes from Si into amorphous HfO₂, as a mean over its interfaces, is 0.20 eV (8%) under the median of 6 laboratories' measurements, which span 0.6 eV. This stack's HSE06 barrier for electrons from the valence edge of Si into amorphous HfO₂, as a mean over its interfaces, is 0.07 eV (2%) under one laboratory's measurement. A 4×4 k-mesh moved r²SCAN's formation energies of seven defects by up to 0.03 eV (about 1%) in a stack on Si that is 12 Å wide, and a Si vacancy's by 0.18 eV (about 5%) in one of 11 Å. The search for forms had one round unless the method says two, and it can miss a lower one, above all in a glass. After one round, a harder search put some charge over 0.1 eV lower in r²SCAN in 18 of 70 random defects, by 0.55 eV on average (19% of those formation energies) and up to 1.3. After two, a third round did so in 8 of 50 others, by 0.47 eV on average (23% of those formation energies) and up to 1.0. A state with fewer than two unpaired electrons had our DFT code's light search for lower electronic states, and its standard one lowered none of 180 such states. In 139 defects, VASP's r²SCAN levels on the same structures differed by 0.02 eV on average (0.8% of the first layer's HSE06 gap).", "notes": ["In charge +1 the atoms ended in different forms in HSE06 and r²SCAN, so part of their difference is one of structure.", "The defect may have further levels in its own layer's wider gap, since a charge whose orbital lies in the bands of Si can't be kept on it here.", "At a level outside the gap of Si, one of the two charges would in time give its carrier to those bands. It stays at the defect here, since this thin cell's gap is wider or its own atoms hold it."], "conventions": "Edges, levels and orbitals count from each functional's own valence edge of Si, where that layer comes nearest to the defect. A formation energy has the Fermi level there, and exchanges atoms with H₂ molecules. Atoms keep their numbers in the clean stack. The near atoms' places count from the defect's centre, with z across the layers. Each is at its periodic image nearest that, so a bond may cross the cell's edge. An IAO charge is an atom's charge in our DFT code's intrinsic atomic orbitals. A distortion includes any shift of whole layers against each other, which so small a cell can exaggerate.", "band_edges_eV": {"HSE06": {"Si": {"valence": 0.0, "conduction": 1.13}, "amorphous HfO₂": {"valence": -2.63, "conduction": 2.92}}, "HISS": {"Si": {"valence": 0.0, "conduction": 1.41}, "amorphous HfO₂": {"valence": -2.99, "conduction": 3.37}}, "TASK": {"Si": {"valence": 0.0, "conduction": 1.0}, "amorphous HfO₂": {"valence": -2.38, "conduction": 2.94}}, "r²SCAN": {"Si": {"valence": 0.0, "conduction": 0.76}, "amorphous HfO₂": {"valence": -2.11, "conduction": 2.34}}, "G₀W₀ from HSE06, in the bulk crystal, on HSE06's scale, with no like correction to the defect's levels": {"known_error": "G₀W₀'s edges aren't shown to be better than the hybrids'. It has no vertex terms or vibrations, its gap of Si is 1.41 eV, or 26% over the 1.12 measured at room temperature, and a start from r²SCAN made seven crystals' gaps 6 to 15% narrower.", "Si": {"valence": -0.55, "conduction": 0.86}}}, "lowest held charges as the Fermi level rises through the gap of Si": {"HSE06": ["+1"], "HISS": ["+1"], "TASK": ["+1", "−1"], "r²SCAN": ["+1"]}, "charge_transition_levels": [{"charges": "+1/−1", "eV": {"HSE06": 1.25, "HISS": 1.44, "TASK": 0.93, "r²SCAN": 0.94}, "against Si": {"over the conduction edge": ["HSE06", "HISS", "r²SCAN"], "in the gap": ["TASK"]}, "in_HSE06": {"both_charges_can_be_the_lowest": true, "mass_weighted_distortion_angstrom_root_u": 15.4, "note": "The two charges differ in their bonds, so the distortion and any relaxation energy include that rebonding, which may have a barrier.", "from the edges of Si, eV": {"over_valence": 1.25, "under_conduction": -0.12}, "from the edges of amorphous HfO₂, eV": {"over_valence": 3.88, "under_conduction": 1.67}, "eV in a cell of twice the area": 1.26}}], "charge_states": [{"charge": "+1", "formation_energy_eV": {"HSE06": -0.54, "HISS": -0.72, "r²SCAN": -0.24}, "in_HSE06": {"net_spin_moment_mu_B": 0, "atoms": [{"atom": "H238", "bonds_angstrom": {"O233": 0.998}, "iao_charge": 0.37}, {"atom": "O128", "bonds_angstrom": {"Hf220": 1.925, "Hf136": 1.963}, "bond_angles_degrees": [134.9], "iao_charge": -0.72, "iao_charge_in_the_clean_stack": -0.74}, {"atom": "Hf215", "bonds_angstrom": {"O221": 1.991, "O151": 2.014, "O161": 2.068, "O233": 2.133, "O158": 2.159, "O131": 2.489}, "iao_charge": 1.61, "iao_charge_in_the_clean_stack": 1.61}], "new_bonds_angstrom": {"O131–Hf215": 2.49, "O233–H238": 1.0}, "broken_bonds_angstrom": {"O128–Hf215": 3.14}, "largest_move_of_a_host_atom_angstrom": {"within 5 Å": 0.5, "beyond": 0.17}, "included_correction_for_periodic_images_eV": 0.03, "near_atoms_angstrom": {"H238": [0.0, 0.0, 0.0], "O233": [0.61, 0.61, 0.49], "O140": [-0.81, -0.98, -1.05], "Hf215": [1.46, -0.6, 2.03], "Hf160": [-0.25, 2.67, 0.19], "O207": [0.22, 2.05, -1.78], "O232": [-2.0, 1.74, -0.71], "O231": [-2.61, -0.45, 0.81], "O200": [1.19, -0.44, -2.56], "Hf171": [-1.24, 0.51, -2.53], "O161": [-0.47, -0.65, 2.77], "Hf136": [2.22, 1.2, -1.64], "O221": [2.28, -1.94, 0.81], "Hf148": [0.33, -2.42, -2.04], "O128": [3.24, -0.04, -0.5], "Hf190": [-2.67, -1.81, -0.67], "O198": [-1.49, 2.35, 1.77], "O151": [2.93, 0.78, 2.15], "Hf220": [3.92, -1.82, -0.72], "O131": [1.57, -2.81, 3.15], "O158": [1.87, -0.39, 4.14]}}, "change of HSE06's formation energy in a cell of twice the area, eV": -0.03, "higher_forms_without_the_electronic_search": {"r²SCAN": [{"eV_higher": 0.24, "net_spin_moment_mu_B": 0, "new_bonds_angstrom": {"O231–H238": 0.98}}, {"eV_higher": 1.12, "net_spin_moment_mu_B": 0, "new_bonds_angstrom": {"Hf171–H238": 2.39, "O232–H238": 0.99}}]}}, {"charge": "−1", "formation_energy_eV": {"HSE06": 1.96, "HISS": 2.16, "r²SCAN": 1.64}, "in_HSE06": {"net_spin_moment_mu_B": 0, "atoms": [{"atom": "H238", "bonds_angstrom": {"Hf215": 1.877, "Hf206": 2.023}, "bond_angles_degrees": [119.5], "iao_charge": -0.28}, {"atom": "O123", "bonds_angstrom": {"Si5": 1.628, "Hf169": 2.04}, "bond_angles_degrees": [141.1], "iao_charge": -0.86, "iao_charge_in_the_clean_stack": -0.88}, {"atom": "Hf211", "bonds_angstrom": {"O184": 1.983, "O181": 1.999, "O131": 2.029, "O175": 2.038, "O202": 2.088}, "iao_charge": 1.54, "iao_charge_in_the_clean_stack": 1.56}, {"atom": "Hf220", "bonds_angstrom": {"O237": 1.974, "O128": 1.996, "O159": 2.034, "O219": 2.079, "O221": 2.21, "O186": 2.381}, "iao_charge": 1.5, "iao_charge_in_the_clean_stack": 1.51}, {"atom": "O229", "bonds_angstrom": {"Hf148": 2.042, "Hf166": 2.091, "Hf135": 2.194}, "bond_angles_degrees": [102.7, 117.6, 120.0], "iao_charge": -0.78, "iao_charge_in_the_clean_stack": -0.8}], "new_bonds_angstrom": {"Hf206–H238": 2.02, "Hf215–H238": 1.88, "O221–Hf223": 2.42}, "broken_bonds_angstrom": {"O123–Hf211": 3.16, "Hf220–O229": 2.92}, "largest_move_of_a_host_atom_angstrom": {"within 5 Å": 1.1, "beyond": 0.53}, "localised_orbitals": [{"eV": -2.09, "spin": "both", "filling": 1.0, "share_on_the_near_atoms": 0.62, "largest_shares": {"H238": 0.27, "O188": 0.17, "O221": 0.07}}], "included_correction_for_periodic_images_eV": 0.03, "near_atoms_angstrom": {"O233": [0.77, 0.89, 0.41], "O140": [-0.91, -1.12, -1.15], "Hf215": [1.52, -0.5, 1.63], "H238": [0.83, -2.08, 0.88], "Hf160": [-0.31, 2.6, 0.17], "O161": [-0.41, -0.61, 2.6], "O207": [0.13, 2.03, -1.83], "Hf136": [2.05, 1.06, -1.47], "O232": [-2.07, 1.69, -0.73], "O231": [-2.65, -0.45, 0.76], "O128": [2.76, -0.45, -0.32], "O200": [1.1, -0.51, -2.58], "Hf171": [-1.29, 0.43, -2.52], "O198": [-1.52, 2.28, 1.76], "Hf148": [0.25, -2.53, -2.1], "Hf190": [-2.72, -1.86, -0.66], "O221": [3.15, -2.26, 1.37], "Hf206": [1.88, -3.8, 1.05], "O229": [2.23, -3.0, -2.3], "Hf220": [4.2, -1.81, -0.52], "O131": [1.52, -2.91, 3.24], "O184": [0.17, -4.69, 1.91], "O175": [-1.51, -3.1, 3.77], "O219": [4.37, -1.45, -2.56], "O237": [3.85, -3.75, -0.59], "O186": [-4.6, -2.57, -1.38], "Hf169": [2.76, -2.12, 4.52], "Hf166": [3.27, -2.41, -4.01], "O159": [-5.39, -1.67, 1.05], "Hf211": [0.15, -4.28, 3.85], "Hf135": [2.79, -5.11, -2.1], "O202": [-1.27, 5.1, 4.12], "O123": [1.89, -2.99, 6.15], "O181": [1.54, -5.5, 4.64], "Si5": [2.27, -3.86, 7.47]}}, "change of HSE06's formation energy in a cell of twice the area, eV": -0.01, "higher_forms_without_the_electronic_search": {"HSE06": [{"eV_higher": 0.09, "net_spin_moment_mu_B": 0, "new_bonds_angstrom": {"Hf148–H238": 1.97, "Hf215–H238": 1.88}, "broken_bonds_angstrom": {"O158–Hf215": 3.14}}], "r²SCAN": [{"eV_higher": 0.13, "net_spin_moment_mu_B": 0, "new_bonds_angstrom": {"Hf148–H238": 1.97, "Hf215–H238": 1.88}, "broken_bonds_angstrom": {"O158–Hf215": 3.11}}, {"eV_higher": 0.34, "net_spin_moment_mu_B": 0, "new_bonds_angstrom": {"Hf190–H238": 1.95, "Hf235–H238": 1.99}, "broken_bonds_angstrom": {"O158–Hf215": 3.18}}, {"eV_higher": 0.48, "net_spin_moment_mu_B": 0, "new_bonds_angstrom": {"O128–Hf217": 2.36, "Hf135–O191": 2.41, "Hf136–H238": 2.04, "Hf138–H238": 1.92, "Hf148–O221": 2.67, "Hf166–O200": 2.38, "Hf171–H238": 1.85, "O200–Hf220": 2.58, "Hf215–O225": 2.56, "Hf223–O237": 2.16}, "broken_bonds_angstrom": {"O105–Hf138": 3.14, "O109–Hf138": 3.12, "O123–Hf211": 3.11, "Hf135–O237": 3.24, "Hf171–O200": 3.64, "O186–Hf220": 3.1}}, {"eV_higher": 0.87, "net_spin_moment_mu_B": 0, "new_bonds_angstrom": {"O128–Hf217": 2.33, "Hf129–O151": 2.53, "Hf135–O150": 2.53, "Hf135–O188": 2.14, "Hf148–O221": 2.29, "Hf148–H238": 2.02, "Hf170–H238": 2.05, "O178–Hf236": 2.45, "Hf215–O225": 2.43, "Hf223–O237": 2.19}, "broken_bonds_angstrom": {"O105–Hf138": 3.17, "O109–Hf138": 3.11, "O123–Hf211": 3.1, "Hf135–O178": 3.45, "Hf135–O237": 3.13, "Hf142–O172": 2.99, "Hf166–O177": 3.07, "Hf171–O200": 3.14}}, {"eV_higher": 1.02, "net_spin_moment_mu_B": 0, "new_bonds_angstrom": {"Hf160–H238": 1.95, "Hf235–H238": 2.0}}, {"eV_higher": 1.74, "net_spin_moment_mu_B": 0, "new_bonds_angstrom": {"Hf160–H238": 1.96, "Hf171–H238": 1.84}, "broken_bonds_angstrom": {"O123–Hf211": 3.0, "O128–Hf215": 2.89, "Hf148–O162": 2.9}}]}}], "charges_tried_and_not_held": {"r²SCAN": {"0": "an electron lay in the stack's own empty states, wholly or in part"}}, "agreement_of_the_functionals": {"formation_energies_of_one_sign": "2 of 2"}, "run_times": ["r²SCAN relaxation in our DFT code, 22 runs (237 to 238 atoms): 120 to 1,095 s each on 16 vCPUs (AMD EPYC, AMD EPYC 9755, Intel Xeon, Intel Xeon 6975P-C).", "search of the defect's forms with the learned potential PET-MAD, 2 runs (238 atoms): 202 to 403 s each on 16 vCPUs (AMD EPYC, Intel Xeon).", "r²SCAN single point with a search for lower states in our DFT code, 3 runs (237 to 238 atoms): 243 to 500 s each on 16 vCPUs (AMD EPYC, Intel Xeon).", "r²SCAN rough single points on the proposed forms in our DFT code, 6 runs (238 atoms): 139 to 210 s each on 16 vCPUs (AMD EPYC, Intel Xeon, Intel Xeon 6975P-C).", "relaxations with a learned potential, and not DFT, 4 runs (238 atoms): 8 to 16 s each on one shared H100.", "HSE06 relaxation in our DFT code, 5 runs (237 to 238 atoms): 655 to 2,845 s each on 16 vCPUs (AMD EPYC, Intel Xeon).", "HSE06 single point with a search for lower states in our DFT code, 3 runs (237 to 238 atoms): 1,194 to 2,951 s each on 32 vCPUs (AMD EPYC, Intel Xeon).", "HISS single point with a search for lower states in our DFT code, 3 runs (237 to 238 atoms): 1,365 to 1,837 s each on 32 vCPUs (AMD EPYC, Intel Xeon).", "TASK single point with a search for lower states in our DFT code, 3 runs (237 to 238 atoms): 240 to 497 s each on 16 vCPUs (AMD EPYC, AMD EPYC 9755).", "HSE06 relaxation in our DFT code (474 atoms): 61 s on one H200.", "HSE06 relaxation in our DFT code, 2 runs (475 atoms): 1,435 to 1,919 s each on 60 vCPUs (AMD EPYC)."]}